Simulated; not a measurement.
{"series": "on α-cristobalite SiO₂(101) with 4.9 single silanols per nm²: first M(OiPr)₃ binds at O–H and loses OiPr as iPrOH; and in this step H₂O replaces the grafted group's OiPr with OH, releasing iPrOH", "what_changes": "the central atom M", "about": "These values are gathered from the members' own records, and the series may have further members that aren't given here. A pair of members is compared in the methods that have both. The methods disagree on it if two put it in opposite orders, each by more than any stated margin, and it's otherwise too close to tell if one is within that margin. Signs are counted likewise. A percentage is null where the mean size is within the margin. Agreement between methods doesn't show that they're right.", "quantities": [{"quantity": "the barrier from the lowest earlier minimum on the surface to the saddle, in eV", "methods_and_checks": ["Plane-wave PAW DFT on slabs in VASP 6.6.1, with no zero-point terms. A learned potential proposed the structures, r²SCAN+rVV10 converged them, and any other method is a single point on those. This sort of step missed our check against measurements. Against 4 measured apparent activation energies, of silanes with silica's OH and of water with Al–CH₃, with zero-point terms added, r²SCAN+rVV10 was off by 0.27 eV on average (31% of their mean size), and too low in 2. On the same structures the error was 0.26 eV (30%) in HSE06-D3(BJ), 0.28 eV (33%) in rev-vdW-DF2, 0.48 eV (56%) in RPBE. Of 5 differences over 0.3 eV between those cases, r²SCAN+rVV10 had the right sign in 3, and was off by 0.45 eV (55%) on average. One reference was measured in supercritical CO₂, and one is our slope through two measured rates. No barrier of a metal precursor, or on a nitride, was checked. As a rough test of energies, one molecule's ligand exchanges in r²SCAN+rVV10 released this share of a whole cycle's measured heat, which includes the film's condensation: 72% for Al₂O₃. These checks, and any counts of repeated searches, are from calculations in our DFT code, another code. On our DFT code's structures for 81 cases, VASP's barriers and energies differed from that code's by a mean 0.016 eV in r²SCAN+rVV10 (1.4% of their mean size), by 0.009 eV or less in HSE06-D3(BJ) and RPBE (under 1%), and by 0.031 eV in rev-vdW-DF2 (3%). In the 38 quickest of 64 cases that were repeated whole, r²SCAN+rVV10's values differed by a median 0.013 eV (1%). But three of those searches ended with another path or site, and had values up to fourfold, or 1.5 eV, apart. RPBE has no dispersion term, so can put a state that dispersion binds, as it does a large adsorbed molecule, far too high. The methods' agreement is therefore also counted without it. A value “on a cluster” is a hybrid's on the slab, corrected to the named method on a cluster that is cut from it, and so isn't independent of that hybrid's."], "members": [{"member": "Al", "note": "Its own record lists a doubt. Its largest rise ends at a product far above its lowest.", "r²SCAN+rVV10": 0.31, "HSE06-D3(BJ)": 0.31, "rev-vdW-DF2": 0.3, "RPBE": 0.23, "ωB97M-V on a cluster": 0.4}, {"member": "B", "r²SCAN+rVV10": 0.71, "CCSD(T) on a cluster": 0.88, "HSE06-D3(BJ)": 0.79, "rev-vdW-DF2": 0.68, "RPBE": 0.82, "ωB97M-V on a cluster": 0.87}], "agreement": {"margin": 0.03, "all methods but RPBE and ωB97M-V on a cluster and CCSD(T) on a cluster": {"on_each_member's_sign": {"agree": 2, "disagree": 0}, "on_each_pair's_order": {"agree": 1, "disagree": 0}}, "all methods": {"on_each_member's_sign": {"agree": 2, "disagree": 0}, "on_each_pair's_order": {"agree": 1, "disagree": 0}}, "HSE06-D3(BJ) against r²SCAN+rVV10": {"on_each_member's_sign": {"agree": 2, "disagree": 0}, "on_each_pair's_order": {"agree": 1, "disagree": 0}, "mean_difference": 0.04, "mean_absolute_difference_as_percent_of_the_mean_size": 7.8, "mean_absolute_difference_in_changes_between_members_as_percent_of_their_mean_size": 20.0}, "rev-vdW-DF2 against r²SCAN+rVV10": {"on_each_member's_sign": {"agree": 2, "disagree": 0}, "on_each_pair's_order": {"agree": 1, "disagree": 0}, "mean_difference": -0.02, "mean_absolute_difference_as_percent_of_the_mean_size": 3.9, "mean_absolute_difference_in_changes_between_members_as_percent_of_their_mean_size": 5.0}, "RPBE against r²SCAN+rVV10": {"on_each_member's_sign": {"agree": 2, "disagree": 0}, "on_each_pair's_order": {"agree": 1, "disagree": 0}, "mean_difference": 0.015, "mean_absolute_difference_as_percent_of_the_mean_size": 18.6, "mean_absolute_difference_in_changes_between_members_as_percent_of_their_mean_size": 47.5}, "ωB97M-V on a cluster against r²SCAN+rVV10": {"on_each_member's_sign": {"agree": 2, "disagree": 0}, "on_each_pair's_order": {"agree": 1, "disagree": 0}, "mean_difference": 0.125, "mean_absolute_difference_as_percent_of_the_mean_size": 24.5, "mean_absolute_difference_in_changes_between_members_as_percent_of_their_mean_size": 17.5}}}, {"quantity": "the largest rise on the whole way from the reactants to the products, any desorption included, in eV", "methods_and_checks": ["Plane-wave PAW DFT on slabs in VASP 6.6.1, with no zero-point terms. A learned potential proposed the structures, r²SCAN+rVV10 converged them, and any other method is a single point on those. This sort of step missed our check against measurements. Against 4 measured apparent activation energies, of silanes with silica's OH and of water with Al–CH₃, with zero-point terms added, r²SCAN+rVV10 was off by 0.27 eV on average (31% of their mean size), and too low in 2. On the same structures the error was 0.26 eV (30%) in HSE06-D3(BJ), 0.28 eV (33%) in rev-vdW-DF2, 0.48 eV (56%) in RPBE. Of 5 differences over 0.3 eV between those cases, r²SCAN+rVV10 had the right sign in 3, and was off by 0.45 eV (55%) on average. One reference was measured in supercritical CO₂, and one is our slope through two measured rates. No barrier of a metal precursor, or on a nitride, was checked. As a rough test of energies, one molecule's ligand exchanges in r²SCAN+rVV10 released this share of a whole cycle's measured heat, which includes the film's condensation: 72% for Al₂O₃. These checks, and any counts of repeated searches, are from calculations in our DFT code, another code. On our DFT code's structures for 81 cases, VASP's barriers and energies differed from that code's by a mean 0.016 eV in r²SCAN+rVV10 (1.4% of their mean size), by 0.009 eV or less in HSE06-D3(BJ) and RPBE (under 1%), and by 0.031 eV in rev-vdW-DF2 (3%). In the 38 quickest of 64 cases that were repeated whole, r²SCAN+rVV10's values differed by a median 0.013 eV (1%). But three of those searches ended with another path or site, and had values up to fourfold, or 1.5 eV, apart. RPBE has no dispersion term, so can put a state that dispersion binds, as it does a large adsorbed molecule, far too high. The methods' agreement is therefore also counted without it. A value “on a cluster” is a hybrid's on the slab, corrected to the named method on a cluster that is cut from it, and so isn't independent of that hybrid's."], "members": [{"member": "Al", "note": "Its own record lists a doubt. Its largest rise ends at a product far above its lowest.", "r²SCAN+rVV10": 2.27, "HSE06-D3(BJ)": 2.1, "rev-vdW-DF2": 2.11, "RPBE": 1.26, "ωB97M-V on a cluster": 2.13}, {"member": "B", "r²SCAN+rVV10": 1.21, "CCSD(T) on a cluster": 1.15, "HSE06-D3(BJ)": 1.1, "rev-vdW-DF2": 1.15, "RPBE": 0.82, "ωB97M-V on a cluster": 1.15}], "agreement": {"margin": 0.03, "all methods but RPBE and ωB97M-V on a cluster and CCSD(T) on a cluster": {"on_each_member's_sign": {"agree": 2, "disagree": 0}, "on_each_pair's_order": {"agree": 1, "disagree": 0}}, "all methods": {"on_each_member's_sign": {"agree": 2, "disagree": 0}, "on_each_pair's_order": {"agree": 1, "disagree": 0}}, "HSE06-D3(BJ) against r²SCAN+rVV10": {"on_each_member's_sign": {"agree": 2, "disagree": 0}, "on_each_pair's_order": {"agree": 1, "disagree": 0}, "mean_difference": -0.14, "mean_absolute_difference_as_percent_of_the_mean_size": 8.0, "mean_absolute_difference_in_changes_between_members_as_percent_of_their_mean_size": 5.7}, "rev-vdW-DF2 against r²SCAN+rVV10": {"on_each_member's_sign": {"agree": 2, "disagree": 0}, "on_each_pair's_order": {"agree": 1, "disagree": 0}, "mean_difference": -0.11, "mean_absolute_difference_as_percent_of_the_mean_size": 6.3, "mean_absolute_difference_in_changes_between_members_as_percent_of_their_mean_size": 9.4}, "RPBE against r²SCAN+rVV10": {"on_each_member's_sign": {"agree": 2, "disagree": 0}, "on_each_pair's_order": {"agree": 1, "disagree": 0}, "mean_difference": -0.7, "mean_absolute_difference_as_percent_of_the_mean_size": 40.2, "mean_absolute_difference_in_changes_between_members_as_percent_of_their_mean_size": 58.5}, "ωB97M-V on a cluster against r²SCAN+rVV10": {"on_each_member's_sign": {"agree": 2, "disagree": 0}, "on_each_pair's_order": {"agree": 1, "disagree": 0}, "mean_difference": -0.1, "mean_absolute_difference_as_percent_of_the_mean_size": 5.7, "mean_absolute_difference_in_changes_between_members_as_percent_of_their_mean_size": 7.5}}}, {"quantity": "the saddle's energy from the gas, in eV", "methods_and_checks": ["Plane-wave PAW DFT on slabs in VASP 6.6.1, with no zero-point terms. A learned potential proposed the structures, r²SCAN+rVV10 converged them, and any other method is a single point on those. This sort of step missed our check against measurements. Against 4 measured apparent activation energies, of silanes with silica's OH and of water with Al–CH₃, with zero-point terms added, r²SCAN+rVV10 was off by 0.27 eV on average (31% of their mean size), and too low in 2. On the same structures the error was 0.26 eV (30%) in HSE06-D3(BJ), 0.28 eV (33%) in rev-vdW-DF2, 0.48 eV (56%) in RPBE. Of 5 differences over 0.3 eV between those cases, r²SCAN+rVV10 had the right sign in 3, and was off by 0.45 eV (55%) on average. One reference was measured in supercritical CO₂, and one is our slope through two measured rates. No barrier of a metal precursor, or on a nitride, was checked. As a rough test of energies, one molecule's ligand exchanges in r²SCAN+rVV10 released this share of a whole cycle's measured heat, which includes the film's condensation: 72% for Al₂O₃. These checks, and any counts of repeated searches, are from calculations in our DFT code, another code. On our DFT code's structures for 81 cases, VASP's barriers and energies differed from that code's by a mean 0.016 eV in r²SCAN+rVV10 (1.4% of their mean size), by 0.009 eV or less in HSE06-D3(BJ) and RPBE (under 1%), and by 0.031 eV in rev-vdW-DF2 (3%). In the 38 quickest of 64 cases that were repeated whole, r²SCAN+rVV10's values differed by a median 0.013 eV (1%). But three of those searches ended with another path or site, and had values up to fourfold, or 1.5 eV, apart. RPBE has no dispersion term, so can put a state that dispersion binds, as it does a large adsorbed molecule, far too high. The methods' agreement is therefore also counted without it. A value “on a cluster” is a hybrid's on the slab, corrected to the named method on a cluster that is cut from it, and so isn't independent of that hybrid's."], "members": [{"member": "Al", "note": "Its own record lists a doubt. Its largest rise ends at a product far above its lowest.", "r²SCAN+rVV10": -0.78, "HSE06-D3(BJ)": -0.69, "rev-vdW-DF2": -0.74, "RPBE": -0.37, "ωB97M-V on a cluster": -0.55}, {"member": "B", "r²SCAN+rVV10": 0.04, "CCSD(T) on a cluster": 0.28, "HSE06-D3(BJ)": 0.17, "rev-vdW-DF2": 0.09, "RPBE": 0.64, "ωB97M-V on a cluster": 0.27}], "agreement": {"margin": 0.03, "all methods but RPBE and ωB97M-V on a cluster and CCSD(T) on a cluster": {"on_each_member's_sign": {"agree": 2, "disagree": 0}, "on_each_pair's_order": {"agree": 1, "disagree": 0}}, "all methods": {"on_each_member's_sign": {"agree": 2, "disagree": 0}, "on_each_pair's_order": {"agree": 1, "disagree": 0}}, "HSE06-D3(BJ) against r²SCAN+rVV10": {"on_each_member's_sign": {"agree": 2, "disagree": 0}, "on_each_pair's_order": {"agree": 1, "disagree": 0}, "mean_difference": 0.11, "mean_absolute_difference_as_percent_of_the_mean_size": 26.8, "mean_absolute_difference_in_changes_between_members_as_percent_of_their_mean_size": 4.9}, "rev-vdW-DF2 against r²SCAN+rVV10": {"on_each_member's_sign": {"agree": 2, "disagree": 0}, "on_each_pair's_order": {"agree": 1, "disagree": 0}, "mean_difference": 0.045, "mean_absolute_difference_as_percent_of_the_mean_size": 11.0, "mean_absolute_difference_in_changes_between_members_as_percent_of_their_mean_size": 1.2}, "RPBE against r²SCAN+rVV10": {"on_each_member's_sign": {"agree": 2, "disagree": 0}, "on_each_pair's_order": {"agree": 1, "disagree": 0}, "mean_difference": 0.505, "mean_absolute_difference_as_percent_of_the_mean_size": 123.2, "mean_absolute_difference_in_changes_between_members_as_percent_of_their_mean_size": 23.2}, "ωB97M-V on a cluster against r²SCAN+rVV10": {"on_each_member's_sign": {"agree": 2, "disagree": 0}, "on_each_pair's_order": {"agree": 1, "disagree": 0}, "mean_difference": 0.23, "mean_absolute_difference_as_percent_of_the_mean_size": 56.1, "mean_absolute_difference_in_changes_between_members_as_percent_of_their_mean_size": 0.0}}}, {"quantity": "the adsorption energy, in eV", "methods_and_checks": ["Plane-wave PAW DFT on slabs in VASP 6.6.1, with no zero-point terms. A learned potential proposed the structures, r²SCAN+rVV10 converged them, and any other method is a single point on those. This sort of step missed our check against measurements. Against 4 measured apparent activation energies, of silanes with silica's OH and of water with Al–CH₃, with zero-point terms added, r²SCAN+rVV10 was off by 0.27 eV on average (31% of their mean size), and too low in 2. On the same structures the error was 0.26 eV (30%) in HSE06-D3(BJ), 0.28 eV (33%) in rev-vdW-DF2, 0.48 eV (56%) in RPBE. Of 5 differences over 0.3 eV between those cases, r²SCAN+rVV10 had the right sign in 3, and was off by 0.45 eV (55%) on average. One reference was measured in supercritical CO₂, and one is our slope through two measured rates. No barrier of a metal precursor, or on a nitride, was checked. As a rough test of energies, one molecule's ligand exchanges in r²SCAN+rVV10 released this share of a whole cycle's measured heat, which includes the film's condensation: 72% for Al₂O₃. These checks, and any counts of repeated searches, are from calculations in our DFT code, another code. On our DFT code's structures for 81 cases, VASP's barriers and energies differed from that code's by a mean 0.016 eV in r²SCAN+rVV10 (1.4% of their mean size), by 0.009 eV or less in HSE06-D3(BJ) and RPBE (under 1%), and by 0.031 eV in rev-vdW-DF2 (3%). In the 38 quickest of 64 cases that were repeated whole, r²SCAN+rVV10's values differed by a median 0.013 eV (1%). But three of those searches ended with another path or site, and had values up to fourfold, or 1.5 eV, apart. RPBE has no dispersion term, so can put a state that dispersion binds, as it does a large adsorbed molecule, far too high. The methods' agreement is therefore also counted without it. A value “on a cluster” is a hybrid's on the slab, corrected to the named method on a cluster that is cut from it, and so isn't independent of that hybrid's."], "members": [{"member": "Al", "note": "Its own record lists a doubt. Its largest rise ends at a product far above its lowest.", "r²SCAN+rVV10": -1.09, "HSE06-D3(BJ)": -1.0, "rev-vdW-DF2": -1.04, "RPBE": -0.6, "ωB97M-V on a cluster": -0.95}, {"member": "B", "r²SCAN+rVV10": -0.67, "CCSD(T) on a cluster": -0.6, "HSE06-D3(BJ)": -0.62, "rev-vdW-DF2": -0.6, "RPBE": -0.18, "ωB97M-V on a cluster": -0.6}], "agreement": {"margin": 0.03, "all methods but RPBE and ωB97M-V on a cluster and CCSD(T) on a cluster": {"on_each_member's_sign": {"agree": 2, "disagree": 0}, "on_each_pair's_order": {"agree": 1, "disagree": 0}}, "all methods": {"on_each_member's_sign": {"agree": 2, "disagree": 0}, "on_each_pair's_order": {"agree": 1, "disagree": 0}}, "HSE06-D3(BJ) against r²SCAN+rVV10": {"on_each_member's_sign": {"agree": 2, "disagree": 0}, "on_each_pair's_order": {"agree": 1, "disagree": 0}, "mean_difference": 0.07, "mean_absolute_difference_as_percent_of_the_mean_size": 8.0, "mean_absolute_difference_in_changes_between_members_as_percent_of_their_mean_size": 9.5}, "rev-vdW-DF2 against r²SCAN+rVV10": {"on_each_member's_sign": {"agree": 2, "disagree": 0}, "on_each_pair's_order": {"agree": 1, "disagree": 0}, "mean_difference": 0.06, "mean_absolute_difference_as_percent_of_the_mean_size": 6.8, "mean_absolute_difference_in_changes_between_members_as_percent_of_their_mean_size": 4.8}, "RPBE against r²SCAN+rVV10": {"on_each_member's_sign": {"agree": 2, "disagree": 0}, "on_each_pair's_order": {"agree": 1, "disagree": 0}, "mean_difference": 0.49, "mean_absolute_difference_as_percent_of_the_mean_size": 55.7, "mean_absolute_difference_in_changes_between_members_as_percent_of_their_mean_size": 0.0}, "ωB97M-V on a cluster against r²SCAN+rVV10": {"on_each_member's_sign": {"agree": 2, "disagree": 0}, "on_each_pair's_order": {"agree": 1, "disagree": 0}, "mean_difference": 0.105, "mean_absolute_difference_as_percent_of_the_mean_size": 11.9, "mean_absolute_difference_in_changes_between_members_as_percent_of_their_mean_size": 16.7}}}, {"quantity": "the reaction energy, in eV", "methods_and_checks": ["Plane-wave PAW DFT on slabs in VASP 6.6.1, with no zero-point terms. A learned potential proposed the structures, r²SCAN+rVV10 converged them, and any other method is a single point on those. This sort of step missed our check against measurements. Against 4 measured apparent activation energies, of silanes with silica's OH and of water with Al–CH₃, with zero-point terms added, r²SCAN+rVV10 was off by 0.27 eV on average (31% of their mean size), and too low in 2. On the same structures the error was 0.26 eV (30%) in HSE06-D3(BJ), 0.28 eV (33%) in rev-vdW-DF2, 0.48 eV (56%) in RPBE. Of 5 differences over 0.3 eV between those cases, r²SCAN+rVV10 had the right sign in 3, and was off by 0.45 eV (55%) on average. One reference was measured in supercritical CO₂, and one is our slope through two measured rates. No barrier of a metal precursor, or on a nitride, was checked. As a rough test of energies, one molecule's ligand exchanges in r²SCAN+rVV10 released this share of a whole cycle's measured heat, which includes the film's condensation: 72% for Al₂O₃. These checks, and any counts of repeated searches, are from calculations in our DFT code, another code. On our DFT code's structures for 81 cases, VASP's barriers and energies differed from that code's by a mean 0.016 eV in r²SCAN+rVV10 (1.4% of their mean size), by 0.009 eV or less in HSE06-D3(BJ) and RPBE (under 1%), and by 0.031 eV in rev-vdW-DF2 (3%). In the 38 quickest of 64 cases that were repeated whole, r²SCAN+rVV10's values differed by a median 0.013 eV (1%). But three of those searches ended with another path or site, and had values up to fourfold, or 1.5 eV, apart. RPBE has no dispersion term, so can put a state that dispersion binds, as it does a large adsorbed molecule, far too high. The methods' agreement is therefore also counted without it. A value “on a cluster” is a hybrid's on the slab, corrected to the named method on a cluster that is cut from it, and so isn't independent of that hybrid's."], "members": [{"member": "Al", "note": "Its own record lists a doubt. Its largest rise ends at a product far above its lowest.", "r²SCAN+rVV10": 0.14, "HSE06-D3(BJ)": 0.16, "rev-vdW-DF2": 0.14, "RPBE": -0.24}, {"member": "B", "r²SCAN+rVV10": 0.13, "HSE06-D3(BJ)": 0.16, "rev-vdW-DF2": 0.17, "RPBE": -0.23}], "agreement": {"margin": 0.03, "all methods but RPBE": {"on_each_member's_sign": {"agree": 2, "disagree": 0}, "on_each_pair's_order": {"agree": 0, "disagree": 0, "too_close_to_tell": 1}}, "all methods": {"on_each_member's_sign": {"agree": 0, "disagree": 2}, "on_each_pair's_order": {"agree": 0, "disagree": 0, "too_close_to_tell": 1}}, "HSE06-D3(BJ) against r²SCAN+rVV10": {"on_each_member's_sign": {"agree": 2, "disagree": 0}, "on_each_pair's_order": {"agree": 0, "disagree": 0, "too_close_to_tell": 1}, "mean_difference": 0.025, "mean_absolute_difference_as_percent_of_the_mean_size": 18.5, "mean_absolute_difference_in_changes_between_members_as_percent_of_their_mean_size": null}, "rev-vdW-DF2 against r²SCAN+rVV10": {"on_each_member's_sign": {"agree": 2, "disagree": 0}, "on_each_pair's_order": {"agree": 0, "disagree": 0, "too_close_to_tell": 1}, "mean_difference": 0.02, "mean_absolute_difference_as_percent_of_the_mean_size": 14.8, "mean_absolute_difference_in_changes_between_members_as_percent_of_their_mean_size": null}, "RPBE against r²SCAN+rVV10": {"on_each_member's_sign": {"agree": 0, "disagree": 2}, "on_each_pair's_order": {"agree": 0, "disagree": 0, "too_close_to_tell": 1}, "mean_difference": -0.37, "mean_absolute_difference_as_percent_of_the_mean_size": 274.1, "mean_absolute_difference_in_changes_between_members_as_percent_of_their_mean_size": null}}}]}